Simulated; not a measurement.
{"formula": "Y6BiSb3Te2", "space_group": "C2/m", "property": "Mössbauer parameters", "of": {"nucleus": "121Sb"}, "method": {"name": "r²SCAN+rVV10", "program": "dft", "known_error": "In our tests its isomer shifts missed 16 measured ones by 0.5 mm/s on average, and its quadrupole couplings missed 83 measured ones of various elements, three of them Sb's, by 10% in the median."}, "notes": ["The parameters are for atoms at rest. Velocities are for the γ ray of 37.13 keV. The coupling is eQVzz, for the ground level's tabulated quadrupole moment Q of −543 mb (Stone, IAEA, INDC(NDS)-0833, 2021). A site's number counts its element's sites in the structure's order.", "The isomer shift is against InSb, from the density at the nucleus by a straight line that is fitted to the measured shifts of 16 sites. In our tests that line put InSb itself at +0.47 mm/s, and not at zero. How well it ranks similar crystals hasn't been tested.", "Spin–orbit coupling is left out, which can move the gradients at and beside Bi, Sb and Te. In our tests it moved some heavy elements' by next to nothing, and Bi's in Bi₂Se₃ by over half.", "Where the asymmetry is near 1, the signs and Vzz's axis say little."], "caution": "Some of these results are doubtful; see the notes after them.", "values": {"sites": {"Sb1": {"isomer_shift_mm_per_s": 1.65, "quadrupole_coupling_mm_per_s": 0.63, "Vzz_1e21_V_per_m2": -1.44, "asymmetry": 0.2, "Vzz_axis": "at 32° to its shortest bond (to Y)"}, "Sb2": {"isomer_shift_mm_per_s": 1.67, "quadrupole_coupling_mm_per_s": 0.38, "Vzz_1e21_V_per_m2": -0.86, "asymmetry": 0.92, "Vzz_axis": "along b"}}, "mean_isomer_shift_mm_per_s": 1.66}, "structure": {"cell": {"a": 19.089, "b": 4.376, "c": 8.754, "beta": 103.4}, "sites": [["Y", "4i", 0.1638, 0, 0.5893], ["Y", "4i", 0.1677, 0, 0.0761], ["Y", "4i", 0.4976, 0, 0.2525], ["Bi", "2a", 0, 0, 0], ["Sb", "2c", 0, 0, 0.5], ["Sb", "4i", 0.3324, 0, 0.1673], ["Te", "4i", 0.3326, 0, 0.6655]], "relaxed_in": "r²SCAN+rVV10", "starting_structure": "a calculated one from the Alexandria database"}, "ground_state": {"method": "r²SCAN+rVV10", "program": "dft", "energy_above_hull_meV_per_atom": 2, "magnetic_order": "none"}, "notes_on_the_results": {"notes": ["At Sb1, a coarser mesh of k-points changes the quadrupole coupling by 0.04 mm/s.", "At Sb2, a coarser mesh of k-points changes the quadrupole coupling by 0.08 mm/s.", "By Löwdin's projections, Sb1's valence shell holds 1.51 s and 4.03 p electrons, of which the p orbital along the axis of Vzz holds 1.34 electrons, and the two across it 1.34 each on average; Sb2's valence shell holds 1.51 s and 4.02 p electrons, of which the p orbital along the axis of Vzz holds 1.34 electrons, and the two across it 1.34 each on average. These counts move charge from anions to cations, so they compare only between sites with like neighbours, and to about 0.03 electron. In our tests an imbalance of under 0.2 electron followed the gradient poorly. In a few test crystals an s electron was worth about −19 mm/s of shift, and a p electron +1."]}, "run_times": {"this_property": ["r²SCAN+rVV10 single point with electric field gradients, 2 runs (12 atoms): 25 s (288 k-points) and 31 s (600 k-points) on 16 vCPUs (AMD EPYC).", "r²SCAN+rVV10 single point (12 atoms, 288 k-points): 28 s on 16 vCPUs (AMD EPYC).", "Together these used 22 vCPU-minutes."]}}